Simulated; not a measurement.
{"formula": "Y2Ir3Ge", "space_group": "P6_3/mmc", "property": "Mössbauer parameters", "of": {"nucleus": "193Ir"}, "method": {"name": "r²SCAN", "program": "dft", "known_error": "These runs use's own PAW data, which differ from the ground state's."}, "notes": ["Spin–orbit coupling is left out, which can move the gradients at and beside Ir. In our tests it moved some heavy elements' by next to nothing, and Bi's in Bi₂Se₃ by over half."], "values": {"sites": {"Ir": {"isomer_shift_mm_per_s": 0.41, "quadrupole_splitting_mm_per_s": -3.62, "Vzz_1e21_V_per_m2": -21.3, "asymmetry": 0.8, "Vzz_axis": "at right angles to c"}}}, "structure": {"cell": {"a": 5.525, "c": 8.073}, "sites": [["Y", "4f", "1/3", "2/3", 0.063], ["Ir", "6h", 0.8298, 0.6596, 0.25], ["Ge", "2a", 0, 0, 0]], "relaxed_in": "r²SCAN", "starting_structure": "a calculated one from the Alexandria database"}, "ground_state": {"method": "r²SCAN", "program": "dft", "energy_above_hull_meV_per_atom": 56, "magnetic_order": "none"}, "notes_on_the_results": {"notes": ["The parameters are for atoms at rest. Velocities are for the γ ray of 73 keV. The splitting has the sign of eQVzz, for the ground level's tabulated quadrupole moment Q of +751 mb (Stone, IAEA, INDC(NDS)-0833, 2021).", "By Löwdin's projections in the DFT code, Ir's d orbitals hold 8.05 electrons, and dxy + dx²−y² − (dxz + dyz)/2 − dz² is +0.17, with z along the axis of Vzz. These counts move charge from anions to cations, so they compare only between sites with like neighbours, and to about 0.03 electron. A positive imbalance makes Vzz more positive, but uneven p orbitals, which aren't counted, often outweigh it.", "The isomer shift is against Ir metal, from the density at the nucleus by a straight line that is fitted to the measured shifts of 7 sites. So few sites make the known error itself unsure, and five of them are complex ions, which we calculated in salts of our own choice."]}, "run_times": {"this_property": ["r²SCAN single point with electric field gradients (12 atoms, 1,152 k-points): 2.0 min on 4 vCPUs (Intel Xeon).", "r²SCAN single point with electric field gradients on a coarser k-mesh as a check (12 atoms, 486 k-points): 29 s on 4 vCPUs (Intel Xeon).", "r²SCAN single point (12 atoms, 486 k-points): 25 s on 4 vCPUs (AMD EPYC).", "Together these used 12 vCPU-minutes."]}}